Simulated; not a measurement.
{"formula": "PdAlCrO6", "space_group": "P4_2nm", "property": "lattice thermal conductivity", "of": {"temperature_K": 600}, "method": {"name": "the phonons' Boltzmann equation with three-phonon, four-phonon and isotope scattering but none by spins, and wave-like tunnelling between branches, on forces from r²SCAN", "program": "The DFT code, phono3py 4.13 and FourPhonon 1.3, with our own scripts for the force constants", "known_error": "In our test of r²SCAN near 300 K on 44 crystals that are bonded in three dimensions, it lay typically 13% above single crystals' measured values and 50% above polycrystals', and one in ten was off by a factor of 2. None of those was a metal or a magnet, or held hydrogen."}, "notes": ["The conductivity is a mean over directions, for the perfect lattice as it is at 0 K, whether or not that survives to this temperature.", "The force constants were fitted to the forces in 78 randomly displaced supercells, without the long-range forces of Born charges, for which the crystal's gap in r²SCAN is too narrow.", "The forces are those of the antiferromagnetic state that was calculated, at 0 K. Heat that the spins carry is left out, and so is their scattering of phonons. That scattering would lower the lattice's part, above all where the spins are disordered. In our test at 300 K, MnF₂, MnO and MnTe, and NiO and Fe₂O₃ with a U, came out at 0.7 to 1.4 times their measured conductivities, but Cr₂O₃ at 3.4 times.", "The strongest bonds set the cubic forces' share, which says little of a loosely held atom.", "The carriers' medians are weighted by the heat that each mode carries, and that of the free path needn't be the product of the other two. These medians follow whichever modes still carry the heat, so more scattering can raise them.", "Branches are counted from the lowest at each wavevector.", "The phonons' mesh has 405 wavevectors, and a listed mode's share of the heat is that of all its equivalent wavevectors together. The modes nearest Γ also stand for the longer waves that the mesh misses, so their shares, and those of the lowest frequencies, depend on the mesh.", "Tunnelling between branches is in the conductivity, and is left out of the shares of the heat and of the medians.", "The crystal is taken as perfectly ordered, and any mixing of its elements on one kind of site, as in a solid solution, would usually lower the conductivity, and greatly if their masses differ widely.", "An element's sites are numbered in the order in which the structure lists them.", "The heat capacity and the diffusivity too are the vibrations' alone.", "Wavevectors q are in the reciprocal axes of the conventional cell.", "The remaining notes are on the crystal's structure and ground state.", "r²SCAN can choose the wrong magnetic order, or give one to a crystal that really has none."], "caution": "The crystal's structure or ground state is in some doubt; see the notes after the results.", "values": {"conductivity_W_per_m_K": 12, "conductivity_by_axis_W_per_m_K": {"a": 10, "b": 10, "c": 14}, "isotopically_pure_conductivity_W_per_m_K": 12, "conductivity_in_100_nm_grains_W_per_m_K": 7.9, "conductivity_by_axis_within_one_100_nm_grain_W_per_m_K": {"a": 7.4, "b": 7.4, "c": 8.7}, "frequency_below_which_heat_is_carried_in_100_nm_grains_cm-1": {"50%": 128, "90%": 303}, "percent_of_heat_by_the_lowest_three_branches_in_100_nm_grains": 65, "lattice_thermal_diffusivity_mm2_per_s": 3.0, "isochoric_heat_capacity_MJ_per_m3_K": 3.91, "heat_carriers": {"median_free_path_nm": 36, "median_speed_km_per_s": 4.5, "median_lifetime_ps": 5.8, "percent_of_heat_capacity_that_carries_half_the_heat": 0.77}, "frequency_below_which_heat_is_carried_cm-1": {"50%": 99, "90%": 239}, "percent_of_heat_by_frequency_cm-1": {"0 to 50": 11, "50 to 100": 39, "100 to 150": 23, "150 to 200": 14, "200 to 250": 4, "250 to 300": 3, "300 to 350": 3, "over 350": 4}, "percent_of_heat_by_branch": {"1": 33, "2": 18, "3": 24, "4": 3, "5": 7, "6": 2, "7 to 54": 13}, "modes_that_carry_the_most_heat": [{"branch": 3, "at": "q = (0, 0, 1/5)", "equivalent_wavevectors": 2, "frequency_cm-1": 71, "speed_km_per_s": 9.3, "lifetime_ps": 41, "percent_of_heat": 6.4}, {"branch": 3, "at": "q = (1/9, 0, 1/5)", "equivalent_wavevectors": 8, "frequency_cm-1": 97, "speed_km_per_s": 8.4, "lifetime_ps": 11, "percent_of_heat": 5.5}, {"branch": 1, "at": "q = (1/9, 0, 0)", "equivalent_wavevectors": 4, "frequency_cm-1": 41, "speed_km_per_s": 4.9, "lifetime_ps": 42, "percent_of_heat": 4.2}, {"branch": 3, "at": "q = (1/9, 0, 0)", "equivalent_wavevectors": 4, "frequency_cm-1": 62, "speed_km_per_s": 7.3, "lifetime_ps": 16, "percent_of_heat": 3.5}, {"branch": 1, "at": "q = (1/9, 1/9, 1/5)", "equivalent_wavevectors": 8, "frequency_cm-1": 51, "speed_km_per_s": 4.3, "lifetime_ps": 25, "percent_of_heat": 2.9}, {"branch": 1, "at": "q = (1/9, 0, 1/5)", "equivalent_wavevectors": 8, "frequency_cm-1": 51, "speed_km_per_s": 4.5, "lifetime_ps": 21, "percent_of_heat": 2.9}, {"branch": 2, "at": "q = (0, 0, 1/5)", "equivalent_wavevectors": 2, "frequency_cm-1": 38, "speed_km_per_s": 4.9, "lifetime_ps": 51, "percent_of_heat": 2.3}, {"branch": 1, "at": "q = (0, 0, 1/5)", "equivalent_wavevectors": 2, "frequency_cm-1": 38, "speed_km_per_s": 4.9, "lifetime_ps": 51, "percent_of_heat": 2.3}], "heat_capacity_weighted_anharmonic_linewidth_percent_of_frequency": 1.9, "cubic_forces_at_classical_thermal_displacements_percent_of_harmonic": 17, "four_phonon_percent_of_heat_carrying_phonons_scattering": 5, "tunnelling_percent_of_conductivity": 6}, "structure": {"cell": {"a": 4.425, "c": 8.781}, "sites": [["Pd", "2a", 0, 0, 0], ["Al", "2a", 0, 0, 0.3319], ["Cr", "2a", 0, 0, 0.6645], ["O", "4c", 0.1863, 0.1863, 0.5001], ["O", "4c", 0.2014, 0.2014, 0.1737], ["O", "4c", 0.1974, 0.1974, 0.8233]], "relaxed_in": "r²SCAN", "starting_structure": "a calculated one from the Alexandria database"}, "ground_state": {"method": "r²SCAN", "program": "dft", "energy_above_hull_meV_per_atom": 51, "magnetic_order": "antiferromagnetic"}, "notes_on_the_results": {"notes": ["The conductivity would be 5% higher without four-phonon scattering, and unchanged in the relaxation-time approximation.", "Our own correction for the longest sound waves, which phono3py's mesh samples poorly, gives 14% of the conductivity.", "The grains' walls are taken to scatter every phonon. The conductivity in grains includes 0.70 W/(m K) of tunnelling, which was calculated again with the walls' scattering added to the modes' widths. The values by axis within one grain include tunnelling.", "Tunnelling isn't calculated again for the mean values without four-phonon scattering and with one isotope of each element, but is held at 0.69 W/(m K).", "By the fitted force constants, the lowest optical mode at Γ is 155 cm⁻¹, moving the atoms mostly perpendicular to c, with 100% of its kinetic energy on O (37% on O2 and 32% on O3); and the lowest mode of the waves that double the cell, at Z, is 87 cm⁻¹, moving the atoms mostly perpendicular to c, with 36% of its kinetic energy on Pd, 32% on O (11% on O2 and 11% on O3) and 22% on Cr. A mode can be low because its atoms are heavy, so these shares needn't show which atom is held most loosely.", "A separate calculation of its harmonic spectrum, by frozen waves, found no imaginary mode at its own wavevectors.", "The remaining notes are on the crystal's structure and ground state.", "Without a U, the gap in r²SCAN of a compound with moments on an open d shell can be several times too narrow."]}, "run_times": {"this_property": ["Drawing of randomly displaced supercells: 3 s on 4 vCPUs (AMD EPYC).", "r²SCAN single point, 82 runs (spin-polarised): from 30 s (54 atoms, 36 k-points) to 3.6 min (90 atoms, 4×4×4 k-mesh) on 16 vCPUs, summing to 1.9 h.", "phono3py and FourPhonon, phonon Boltzmann transport with three-phonon scattering and randomly sampled four-phonon processes, after a fit of force constants to given forces (18 atoms, 405 three-phonon q-points): 4.3 min on 16 vCPUs (AMD EPYC).", "Together these used 31 vCPU-hours."]}}